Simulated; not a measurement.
{"formula": "Li2ZrGeO", "space_group": "P4/mmm", "property": "relaxed structure and formation energy", "method": {"name": "r²SCAN", "program": "dft", "known_error": "On compounds other than oxides and halides in our tests, it missed measured formation enthalpies by 0.06 eV per atom and volumes by 1.6% on average. Its competing phases and elements may have used any of our builds. Put on one zero, their energies agreed within 0.13 meV per atom in nine of ten, but about one magnetic run in fifty ended in another state."}, "notes": ["A learned potential took the relaxation's first steps, and DFT finished it. No distortion of lower symmetry was looked for, except any that an order of spins or orbitals brings, so the crystal may be unstable against one.", "The hull is built from a list of measured and predicted phases of these elements, in the same method. Most of those were relaxed by a learned potential and then loosely by DFT, which in a few left the potential's cell as it was.", "In our tests the cohesive energies of 22 transition metals missed by 0.4 eV per atom on average, and a compound carries its elements' errors in proportion.", "The states at the Fermi level are averaged over about 0.1 eV.", "The formation energy is relative to bcc Li, ω-Zr (lower in r²SCAN than its usual form), diamond Ge and O₂ molecules.", "Our list of phases has no other structure of this formula, so none was compared."], "structure": {"cell": {"a": 3.929, "c": 4.364}, "sites": [["Li", "2e", 0, 0.5, 0.5], ["Zr", "1a", 0, 0, 0], ["Ge", "1c", 0.5, 0.5, 0], ["O", "1b", 0, 0, 0.5]], "relaxed_in": "r²SCAN", "before_relaxation": {"source": "a calculated one from the Alexandria database", "space_group": "P4/mmm", "cell": {"a": 3.959, "c": 4.402}, "sites": [["Li", "2e", 0, 0.5, 0.5], ["Zr", "1a", 0, 0, 0], ["Ge", "1c", 0.5, 0.5, 0], ["O", "1b", 0, 0, 0.5]]}}, "values": {"formation_energy_eV_per_atom": -1.57, "energy_above_hull_meV_per_atom": 0, "cohesive_energy_eV_per_atom": 4.68, "band_gap_eV": 0.0, "states_at_fermi_level_per_eV_per_atom": 0.05, "unenhanced_sommerfeld_coefficient_mJ_per_K2_per_mol_of_atoms": 0.13, "density_g_per_cm3": 4.78, "volume_Å3_per_atom": 13.47, "magnetic_order": "none", "dimensions_of_bonding": 3, "is_polar": false, "nearest_neighbours_Å": {"Li–O": 1.96, "Zr–O": 2.18, "Zr–Ge": 2.78}, "neighbours": {"Li": "2 O at 1.96 Å (180° apart), 4 Li at 2.78 Å, 4 Zr at 2.94 Å and 4 Ge at 2.94 Å", "Zr": "2 O at 2.18 Å (180° apart) and 4 Ge at 2.78 Å", "Ge": "4 Zr at 2.78 Å and 8 Li at 2.94 Å [cuboctahedron]", "O": "4 Li at 1.96 Å and 2 Zr at 2.18 Å [OLi₄Zr₂ octahedron]"}, "shortest_distances_of_other_pairs_Å": {"Zr–Zr": 3.93, "Ge–Ge": 3.93}, "lowest_mixture_of_other_formulas": [{"formula": "Li6Zr2O7", "space_group": "C2/c", "share_of_atoms": 0.429, "formation_energy_eV_per_atom": -2.779, "structure_is_from": "the Materials Project"}, {"formula": "Li8Ge3", "space_group": "R-3m", "share_of_atoms": 0.314, "formation_energy_eV_per_atom": -0.388, "structure_is_by_analogy": true}, {"formula": "Zr5Ge4", "space_group": "P4_12_12", "share_of_atoms": 0.257, "formation_energy_eV_per_atom": -0.921, "structure_is_from": "the Materials Project"}], "energy_above_that_mixture_meV_per_atom": -20}, "notes_on_the_results": {"notes": ["The relaxed crystal is itself among the listed phases, one from OQMD.", "No moments survive from a start with parallel spins.", "Its electrons could fill whole bands, but these overlap the next by at least 1.31 eV."]}, "run_times": {"relaxation_and_ground_state": ["The learned potential PET-MAD, first guess at the structure, which DFT may not use (5 atoms): 15 s on 4 vCPUs (Intel Xeon).", "r²SCAN single point, 4 runs (5 atoms): from 4 s (490 k-points, light settings) to 6 s (1,296 k-points) on 4 vCPUs (AMD EPYC), summing to 20 s.", "r²SCAN relaxation (5 atoms, 588 k-points, 5 steps): 6 s on 4 vCPUs (AMD EPYC).", "r²SCAN single point with band energies (5 atoms, 600 k-points, bands at 273 k-points): 5 s on 4 vCPUs (AMD EPYC).", "Together these used 3.1 vCPU-minutes."]}}